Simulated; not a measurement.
{"formula": "Ta3B2", "space_group": "P4/mbm", "property": "dilute substitutional solute", "of": {"solute": "O", "on_the_site_of": "B"}, "method": {"name": "r²SCAN supercell, relaxed in a fixed cell and corrected for its strain", "program": "dft", "known_error": "In pure non-magnetic metals, plain r²SCAN missed 22 measured heats of solution by 0.13 eV on average and up to 0.5, 32 changes of volume by 0.6 Å³ and up to 3.8, with transition metals' the worst, and 18 bindings with a vacancy by 0.07 eV and up to 0.2, and all three heats at saturation were 0.3 to 0.7 eV too high; no compound was checked."}, "notes": ["One atom of O took the place of one of B in a supercell of 60 atoms that repeats every 9.3 Å, and the atoms were relaxed in the fixed cell.", "The values leave out spin–orbit coupling."], "structure": {"cell": {"a": 6.183, "c": 3.286}, "sites": [["Ta", "2a", 0, 0, 0], ["Ta", "4h", 0.177, 0.677, 0.5], ["B", "4g", 0.3915, 0.8915, 0]], "relaxed_in": "r²SCAN", "starting_structure": "a calculated one from the Materials Project"}, "values": {"replaces": "B", "heat_of_solution_from_its_element_eV": -1.59, "chemical_potential_of_the_replaced_atom_for_that_heat_from_its_element_eV": -1.85, "heat_of_solution_at_saturation_eV": 2.78, "change_of_volume_Å3_per_solute_atom": 2.5}, "ground_state": {"method": "r²SCAN", "program": "dft", "energy_above_hull_meV_per_atom": 0, "magnetic_order": "none"}, "notes_on_the_results": {"notes": ["Its heat of solution on B is −1.59 eV, counted from O₂ molecules, so dissolving it gives off heat. That is for the growth of the host that favours the solute most, with a chemical potential, counted from the element at 0 K, of −1.85 eV for B, in equilibrium with elemental Ta. At saturation the heat on B is 2.78 eV, with chemical potentials, counted from the elements at 0 K, of −4.37 eV for O and −1.85 eV for B, in equilibrium with elemental Ta and solid Ta₄O₅ (structure by analogy). That heat depends on how stable solid Ta₄O₅ really is, for which only a predicted structure was used. The higher the heat at saturation, the less dissolves there. The other elements' sites weren't calculated, and may be cheaper.", "Relaxing moves the nearest atom, B, by 0.14 Å outwards. The O ends 0.70 Å off the site, and as nearest neighbours has 4 Ta at 2.10 to 2.24 Å. By the cell's stress and the host's bulk modulus, each atom of O would swell the crystal by 2.5 Å³, or 20% of a mean atom's volume. This state has no moments, and no run started with one on the solute.", "No site between the atoms was calculated. The cell was relaxed again after the O had been pushed 0.3 Å off its place, so that no symmetry could hold it. That gained no more than 0.02 eV. A lower form may still have been missed. Zero-point motion and the entropy of vibrations are left out."]}, "run_times": {"this_property": ["Choice of a supercell: 2 s on 16 vCPUs (Intel Xeon).", "r²SCAN single point, 5 runs: from 31 s (10 atoms, 1,080 k-points) to 3.8 min (60 atoms, 180 k-points) on 16 vCPUs (AMD EPYC), summing to 7.2 min.", "r²SCAN relaxation in a fixed cell, 3 runs (60 atoms, 24 k-points): from 52 s (4 steps) to 1.8 min (8 steps) on 16 vCPUs (AMD EPYC), summing to 3.9 min.", "Together these used 2.9 vCPU-hours.", "Its runs, timed or not, include those on the perfect crystal, but not any shared ones behind its elements' energies and its competing phases."]}}